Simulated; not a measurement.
{"formula": "Cu2HgSnTe3S", "space_group": "Cm", "property": "relaxed structure and formation energy", "method": {"name": "r²SCAN+rVV10", "program": "dft", "known_error": "On compounds with a large volume per atom in our tests, it missed measured formation enthalpies by 0.06 eV per atom and volumes by 1.7% on average. Its competing phases and elements may have used one too. Put on one zero, their energies agreed within 0.13 meV per atom in nine of ten, but about one magnetic run in fifty ended in another state."}, "notes": ["A learned potential took the relaxation's first steps, and DFT finished it. No distortion of lower symmetry was looked for, except any that an order of spins or orbitals brings, so the crystal may be unstable against one.", "The values with spin–orbit coupling rest on a further run, with no atom moved. All the others leave it out.", "The hull is built from a list of measured and predicted phases of these elements, in the same method. Most of those were relaxed by a learned potential and then loosely by DFT, which in a few left the potential's cell as it was.", "In our tests the cohesive energies of 22 transition metals missed by 0.4 eV per atom on average, and a compound carries its elements' errors in proportion.", "A label such as Te1 counts that element's sites, in the structure's order.", "Our list of phases has no other structure of this formula, so none was compared.", "r²SCAN+rVV10 puts Cu's and Ag's filled d levels too high, so such a compound's gap is typically 0.6 to 1.1 eV too narrow, and can close."], "caution": "Some of these results are doubtful; see the notes after them.", "values": {"formation_energy_eV_per_atom": -0.202, "energy_above_hull_meV_per_atom": 35, "cohesive_energy_eV_per_atom": 3.08, "band_gap_eV": 0.0, "states_at_fermi_level_per_eV_per_atom": 0.02, "unenhanced_sommerfeld_coefficient_mJ_per_K2_per_mol_of_atoms": 0.05, "density_g_per_cm3": 6.53, "volume_Å3_per_atom": 27.36, "magnetic_order": "none", "formation_energy_with_spin_orbit_eV_per_atom": -0.202, "band_gap_with_spin_orbit_eV": 0.0, "states_at_fermi_level_with_spin_orbit_per_eV_per_atom": 0.015, "dimensions_of_bonding": 3, "is_polar": true, "nearest_neighbours_Å": {"Cu–S": 2.27, "Sn–S": 2.49, "Cu–Te": 2.56, "Hg–S": 2.63}, "neighbours": {"Cu": "1 S at 2.27 Å and 3 Te (1 at 2.56, 1 at 2.57 and 1 at 2.62 Å) [CuSTe₃ tetrahedron, angles 97 to 123°]", "Hg": "1 S at 2.63 Å and 3 Te (2 at 2.81 and 1 at 2.82 Å) [HgSTe₃ tetrahedron, angles 101 to 114°]", "Sn": "1 S at 2.49 Å and 3 Te (2 at 2.78 and 1 at 2.80 Å) [SnSTe₃ tetrahedron, angles 100 to 117°]", "Te1": "2 Cu at 2.62 Å, 1 Sn at 2.80 Å and 1 Hg at 2.82 Å", "Te2": "2 Cu at 2.56 and 2.57 Å, 1 Sn at 2.78 Å and 1 Hg at 2.81 Å", "S": "2 Cu at 2.27 Å, 1 Sn at 2.49 Å and 1 Hg at 2.63 Å"}, "shortest_distances_of_other_pairs_Å": {"Cu–Cu": 3.84, "Cu–Sn": 3.89, "Cu–Hg": 3.99}, "lowest_mixture_of_other_formulas": [{"formula": "Cu5Sn2Te7", "space_group": "C2", "share_of_atoms": 0.438, "formation_energy_eV_per_atom": -0.16, "structure_is_from": "the Materials Project"}, {"formula": "HgTe", "space_group": "F-43m", "share_of_atoms": 0.25, "formation_energy_eV_per_atom": -0.161, "structure_is_from": "the Materials Project"}, {"formula": "Cu3SnS4", "space_group": "I-42m", "share_of_atoms": 0.25, "formation_energy_eV_per_atom": -0.438, "structure_is_from": "Alexandria"}, {"formula": "SnTe", "space_group": "Fm-3m", "share_of_atoms": 0.062, "formation_energy_eV_per_atom": -0.283, "structure_is_from": "the Materials Project"}], "energy_above_that_mixture_meV_per_atom": 35}, "structure": {"cell": {"a": 8.547, "b": 8.579, "c": 7.306, "beta": 125.2}, "sites": [["Cu", "4b", 0, 0.2237, 0], ["Hg", "2a", 0.4779, 0, 0.4662], ["Sn", "2a", 0.0054, 0, 0.4664], ["Te", "2a", 0.6053, 0, 0.1852], ["Te", "4b", 0.1349, 0.2475, 0.765], ["S", "2a", 0.1013, 0, 0.203]], "relaxed_in": "r²SCAN+rVV10", "before_relaxation": {"source": "a calculated one from the Open Quantum Materials Database", "space_group": "Cm", "cell": {"a": 8.684, "b": 8.693, "c": 7.391, "beta": 125.2}, "sites": [["Cu", "4b", 0, 0.2249, 0], ["Hg", "2a", 0.4753, 0, 0.4689], ["Sn", "2a", 0.0033, 0, 0.4654], ["Te", "2a", 0.6035, 0, 0.1861], ["Te", "4b", 0.1359, 0.247, 0.767], ["S", "2a", 0.0985, 0, 0.2007]]}}, "notes_on_the_results": {"notes": ["The states at the Fermi level are averaged over about 0.1 eV. Its bands overlap so little that this average may be what gives it most of them, so they and the Sommerfeld coefficient are only rough.", "Through its 3 Te and 1 S, Cu shares corners with 4 Cu (Cu–S/Te–Cu 114 to 130°), 4 Hg and 4 Sn. Through its 3 Te and 1 S, Hg shares corners with 8 Cu and 4 Sn. Through its 3 Te and 1 S, Sn shares corners with 8 Cu and 4 Hg.", "The formation energy is relative to fcc Cu, solid Hg, grey Sn, trigonal Te and orthorhombic S₈.", "No lower state came from starting with parallel spins.", "It has no gap, as the valence and conduction bands overlap, by at least 0.15 eV.", "With spin–orbit coupling it has no gap, as the valence and conduction bands overlap by at least 0.21 eV. Without it there is none, as they overlap by at least 0.15 eV. The two overlaps come from different k-points, so a change in them needn't all be the coupling's."]}, "run_times": {"relaxation_and_ground_state": ["The learned potential PET-MAD, first guess at the structure, which DFT may not use (8 atoms): 12 s on 4 vCPUs (Intel Xeon).", "r²SCAN+rVV10 single point, 4 runs (8 atoms): from 8 s (147 k-points, light settings) to 57 s (448 k-points) on 4 vCPUs, summing to 1.9 min.", "r²SCAN+rVV10 single point (8 atoms, 147 k-points, spin-polarised, light settings): 11 s on 16 vCPUs (AMD EPYC).", "r²SCAN+rVV10 relaxation (8 atoms, 180 k-points, 6 steps): 53 s on 4 vCPUs (Intel Xeon 6975P-C).", "r²SCAN+rVV10 single point with band energies, 3 runs (8 atoms, 200 k-points): from 10 s (bands at 15 k-points) to 27 s (bands at 305 k-points) on 16 vCPUs (AMD EPYC), summing to 48 s.", "r²SCAN+rVV10 single point with density of states (8 atoms, 100 k-points, 800-point k-mesh for the density of states): 22 s on 16 vCPUs (AMD EPYC).", "r²SCAN+rVV10+SOC single point with density of states (8 atoms, 100 k-points, 800-point k-mesh for the density of states): 2.4 min on 16 vCPUs (AMD EPYC).", "r²SCAN+rVV10+SOC single point with band energies (8 atoms, 100 k-points, bands at 11 k-points): 21 s on 16 vCPUs (AMD EPYC).", "Together these used 77 vCPU-minutes."]}}